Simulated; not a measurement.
{"material": "amorphous SiO₂/largely crystalline HfO₂ with an oxide layer of 50% Tb and 50% W", "family": "dipole layers between amorphous silica and largely crystalline hafnia", "design": {"dopant": "W", "codopant": "Tb", "share": 50}, "added_cations_1e14_per_cm2": {"Tb": 3.63, "W": 3.63}, "method": "Learned potentials made this structure. NEP89 quenched the two films, and PET-MAD relaxed them, and then, with every mass set to 25 u, melted the middle of the stack at 5000 K, held it at 3200 K for 4.5 ps, cooled it to 1400 K in 9 ps and then to 100 K, and relaxed it. r²SCAN in our DFT code at 500 eV (PAW, Γ point, dipole correction) then relaxed it for up to 12 steps, towards 0.12 eV/Å. Atoms tagged 0 stayed where the potentials put them, and those tagged 2 moved as one body. The undoped stacks' and crystalline oxides' values were calculated beforehand in our DFT code, with the same PAW files. A threshold shift is the vacuum step of a blank, which is the same stack with a layer of HfO₂, less this stack's. The learned potential is poor for open 4f shells, so it melted Y in place of Tb, and only the DFT relaxation tells the two apart. There Tb is trivalent, with its 4f electrons held in the core, so their levels are left out of the gap.", "check_against_measurements": "This method missed its check: for six elements, differences between mean shifts were 0.32 V off, where 0.25 was allowed and predicting no change gives 0.44. That supports a large change's direction, and not its size. The other quantities are unchecked. No measured shift was compared for Tb. No measured shift was compared for W.", "limits": "There is no silicon channel, gate metal or fixed charge, and the layer was put at the interface by hand. The potentials have no explicit long-range electrostatics. PET-MAD's energies favour large dipoles more than r²SCAN's do, so it probably exaggerates differences between layers. The slab's free faces can set its gap. The melt's height is fixed by an assumed volume for each oxide, which the added thickness mostly repeats.", "note": "This is one small glass. Its step scatters from glass to glass by 0.6 to 1.2 V, depending on the layer, so only the mean of many is a prediction. A state's shares are as our DFT code divides it among the atoms, and another division would give other shares.", "caution": "Some of these results are doubtful; see the notes after them.", "zero_of_the_shifts": "The blank only adds HfO₂ to HfO₂, which should shift nothing, yet its vacuum step lies 0.26 ± 0.05 V from that of the stack with no layer, for an unknown cause. So the zero of these shifts is unsure by about that much, and those from the blank were mostly more negative than the measured ones. This layer's mean shift is negative from the blank and positive from the stack with no layer, so the calculation doesn't show which way it moves a threshold.", "threshold_shift_of_all_cells_V": {"mean": -0.208, "standard_error": 0.063, "cells": 125, "mean_from_the_stack_with_no_layer": 0.048}, "r2SCAN": {"vacuum_step_hafnia_less_silica_eV": -1.263, "slab_gap_eV": 3.322, "highest_filled_state_shares": {"O": 0.95, "Si": 0.04, "Hf": 0.0, "W": 0.0, "Tb": 0.01}, "lowest_empty_state_shares": {"O": 0.39, "Si": 0.02, "Hf": 0.02, "W": 0.55, "Tb": 0.02}, "threshold_shift_V": 0.495, "largest_force_left_eV_per_angstrom": 0.117, "dopants": {"Tb": {"effective_coordination_number": 5.23, "oxygen_bond_angstrom": 2.269, "share_of_its_oxygens_on_Si": 0.26, "share_of_its_oxygens_on_Hf": 0.47}, "W": {"effective_coordination_number": 4.28, "oxygen_bond_angstrom": 1.814, "share_of_its_oxygens_on_Si": 0.33, "share_of_its_oxygens_on_Hf": 0.33}}, "Si_O_Si_bridges": 42, "oxygens_on_one_Si": 12, "O_O_bonds": 0}, "structure_from_the_learned_potentials": {"cell_angstrom": [10.5, 10.5, 30.0], "elements": "O Si Si O O Si Si O O Si O O O O O O Si Si O O O O O Si O O O O O Si O O Si Si Si O O O O O Si O Si O O Si O Si O O O O O O Si Si Si O Si O Si O O O O O Si Si Si O O O O O Hf O O O O O Hf O Hf O Hf O O O O Hf O O O O O Hf O Hf Hf O Hf O O Hf Hf O O O O Hf O O Hf O O Hf Hf O Hf Hf O Hf Hf O O O Hf O O O O Hf O Hf O O Hf Hf O O O O O O O O O O O W O O Tb Tb O O Tb Tb W O O O O O O W O W O O", "tags": "10001001011011011111001100001111101001110010110010011001110010110010011122221221212122121122222112222121121211221221121211111121211221122211111111111111111111111111111111", "positions_angstrom": [[0.289, 1.375, 10.027], [0.858, 0.258, 6.548], [0.683, 7.931, 6.2], [0.767, 7.976, 7.831], [6.356, 8.557, 14.19], [5.648, 7.048, 6.455], [1.409, 3.101, 6.613], [7.941, 0.138, 18.548], [6.904, 7.275, 5.403], [3.11, 2.431, 12.117], [8.21, 7.837, 11.08], [8.52, 2.298, 8.076], [2.566, 1.299, 13.244], [3.984, 8.067, 9.382], [2.857, 6.079, 7.92], [2.57, 3.822, 12.646], [1.025, 1.009, 13.73], [5.661, 1.046, 11.397], [9.438, 5.581, 11.686], [2.052, 6.743, 10.564], [10.346, 3.455, 6.355], [1.143, 9.414, 5.666], [6.402, 8.945, 17.038], [9.395, 8.896, 10.986], [4.306, 6.373, 5.799], [8.108, 4.556, 6.854], [7.948, 8.412, 7.487], [8.141, 2.042, 5.603], [4.715, 10.254, 11.053], [7.609, 2.562, 9.468], [8.603, 2.464, 10.773], [2.653, 8.463, 12.595], [5.35, 6.095, 11.418], [8.178, 8.204, 5.867], [5.059, 8.827, 10.362], [1.36, 10.481, 8.071], [1.685, 6.778, 5.672], [2.683, 2.108, 10.58], [6.364, 9.236, 9.484], [1.906, 9.273, 10.166], [8.206, 0.493, 6.156], [6.148, 6.028, 7.603], [9.703, 1.348, 11.218], [6.993, 0.261, 7.251], [0.977, 9.904, 14.076], [1.729, 8.211, 11.341], [1.627, 2.932, 8.2], [8.802, 3.104, 6.679], [9.892, 9.152, 9.483], [5.395, 8.51, 7.184], [6.852, 3.969, 9.105], [9.017, 10.382, 11.494], [4.353, 5.62, 10.202], [9.749, 0.4, 6.67], [2.838, 5.842, 6.326], [1.353, 2.611, 9.763], [8.297, 6.207, 10.806], [6.85, 5.606, 11.246], [6.639, 9.308, 7.92], [1.596, 1.596, 5.98], [7.815, 9.652, 17.223], [2.412, 4.269, 6.04], [5.331, 7.716, 11.502], [6.426, 1.547, 10.044], [9.667, 7.594, 5.677], [8.064, 9.692, 5.162], [3.304, 6.58, 9.408], [0.899, 9.18, 8.922], [7.376, 5.182, 8.172], [8.364, 6.009, 9.166], [10.47, 1.594, 12.637], [0.793, 3.953, 10.379], [4.579, 6.588, 23.027], [4.248, 8.338, 24.838], [3.1, 10.088, 24.412], [7.057, 4.838, 24.792], [2.412, 3.117, 16.689], [9.502, 8.341, 24.835], [7.1, 10.092, 22.832], [8.862, 3.173, 19.577], [0.436, 1.338, 23.306], [0.864, 2.451, 18.666], [5.693, 4.838, 23.314], [0.759, 4.916, 21.256], [3.103, 3.088, 24.41], [1.805, 4.844, 24.788], [0.033, 4.348, 16.648], [7.106, 6.582, 22.83], [1.174, 7.324, 18.757], [7.088, 10.106, 20.676], [4.576, 3.088, 23.019], [4.574, 10.091, 23.028], [9.827, 6.592, 23.022], [1.804, 1.338, 24.778], [9.501, 4.844, 24.838], [1.571, 10.009, 20.739], [2.934, 8.528, 20.769], [8.356, 6.589, 24.415], [5.691, 1.34, 23.317], [9.499, 1.334, 24.834], [8.354, 3.089, 24.42], [5.006, 0.36, 14.908], [1.851, 3.092, 22.826], [1.578, 3.26, 20.437], [4.611, 1.365, 19.415], [7.106, 3.089, 22.834], [3.939, 5.647, 17.18], [9.827, 3.092, 23.03], [0.669, 1.395, 21.05], [9.584, 1.376, 19.228], [9.82, 10.088, 23.017], [7.06, 8.338, 24.784], [2.005, 9.431, 17.728], [1.851, 10.086, 22.825], [1.855, 6.588, 22.826], [3.666, 1.689, 15.914], [7.242, 2.964, 20.674], [4.245, 1.343, 24.838], [4.572, 8.143, 19.683], [3.103, 6.587, 24.413], [5.967, 6.729, 19.001], [9.745, 7.969, 19.19], [1.873, 6.566, 20.624], [2.815, 0.206, 19.291], [3.477, 2.865, 20.22], [0.344, 9.937, 19.04], [0.442, 4.842, 23.311], [5.846, 1.361, 21.19], [1.807, 8.34, 24.782], [9.0, 8.564, 17.431], [0.47, 8.251, 21.129], [8.354, 10.088, 24.414], [7.057, 1.343, 24.793], [7.241, 6.63, 20.613], [5.945, 8.257, 21.245], [4.247, 4.834, 24.833], [0.44, 8.342, 23.307], [5.689, 8.34, 23.314], [3.668, 8.364, 17.86], [8.393, 1.102, 20.889], [5.948, 2.965, 19.17], [3.622, 8.055, 14.98], [3.82, 6.296, 20.413], [8.896, 6.244, 19.632], [5.441, 10.0, 19.494], [4.592, 3.267, 14.929], [0.712, 1.989, 14.995], [7.077, 3.55, 13.634], [6.65, 0.517, 12.669], [6.556, 10.246, 14.37], [6.35, 4.828, 21.08], [2.304, 0.29, 16.389], [4.545, 4.733, 19.115], [0.977, 5.161, 12.033], [0.17, 8.209, 11.79], [9.692, 1.568, 17.133], [5.214, 7.302, 16.441], [1.835, 5.77, 17.217], [1.952, 8.249, 14.452], [1.332, 6.653, 14.018], [1.311, 8.136, 16.211], [4.748, 2.202, 12.084], [4.868, 5.445, 12.831], [6.258, 5.604, 15.356], [2.102, 4.876, 19.167], [0.576, 2.685, 16.742], [7.862, 10.471, 15.67], [5.711, 4.426, 14.157], [8.313, 8.553, 20.477], [4.701, 1.5, 17.451]]}, "structure_after_r2SCAN": {"cell_angstrom": [10.5, 10.5, 30.0], "elements": "O Si Si O O Si Si O O Si O O O O O O Si Si O O O O O Si O O O O O Si O O Si Si Si O O O O O Si O Si O O Si O Si O O O O O O Si Si Si O Si O Si O O O O O Si Si Si O O O O O Hf O O O O O Hf O Hf O Hf O O O O Hf O O O O O Hf O Hf Hf O Hf O O Hf Hf O O O O Hf O O Hf O O Hf Hf O Hf Hf O Hf Hf O O O Hf O O O O Hf O Hf O O Hf Hf O O O O O O O O O O O W O O Tb Tb O O Tb Tb W O O O O O O W O W O O", "tags": "10001001011011011111001100001111101001110010110010011001110010110010011122221221212122121122222112222121121211221221121211111121211221122211111111111111111111111111111111", "positions_angstrom": [[0.214, 1.426, 9.923], [0.858, 0.258, 6.548], [0.683, 7.931, 6.2], [0.767, 7.976, 7.831], [6.128, 8.688, 14.21], [5.648, 7.048, 6.455], [1.409, 3.101, 6.613], [7.702, 0.618, 18.354], [6.904, 7.275, 5.403], [3.092, 2.575, 12.109], [8.18, 7.88, 11.055], [8.52, 2.298, 8.076], [2.509, 1.586, 13.368], [3.938, 8.107, 9.356], [2.857, 6.079, 7.92], [2.629, 4.014, 12.563], [0.926, 1.218, 13.688], [5.604, 1.087, 11.394], [9.353, 5.607, 11.681], [1.99, 6.79, 10.516], [10.346, 3.455, 6.355], [1.143, 9.414, 5.666], [6.126, 9.696, 16.604], [9.373, 8.93, 10.984], [4.306, 6.373, 5.799], [8.108, 4.556, 6.854], [7.948, 8.412, 7.487], [8.141, 2.042, 5.603], [4.639, 10.324, 10.993], [7.58, 2.56, 9.454], [8.557, 2.503, 10.759], [2.612, 8.473, 12.566], [5.312, 6.198, 11.425], [8.178, 8.204, 5.867], [5.006, 8.897, 10.328], [1.36, 10.481, 8.071], [1.685, 6.778, 5.672], [2.578, 2.134, 10.633], [6.339, 9.266, 9.476], [1.884, 9.329, 10.176], [8.206, 0.493, 6.156], [6.148, 6.028, 7.603], [9.671, 1.396, 11.148], [6.993, 0.261, 7.251], [0.89, 10.106, 13.913], [1.692, 8.24, 11.313], [1.627, 2.932, 8.2], [8.802, 3.104, 6.679], [9.892, 9.157, 9.483], [5.395, 8.51, 7.184], [6.852, 3.969, 9.105], [9.025, 10.426, 11.482], [4.295, 5.675, 10.247], [9.749, 0.4, 6.67], [2.838, 5.842, 6.326], [1.295, 2.656, 9.758], [8.248, 6.252, 10.778], [6.784, 5.678, 11.174], [6.639, 9.308, 7.92], [1.596, 1.596, 5.98], [7.622, 10.185, 17.003], [2.412, 4.269, 6.04], [5.293, 7.813, 11.481], [6.395, 1.56, 10.04], [9.667, 7.594, 5.677], [8.064, 9.692, 5.162], [3.274, 6.614, 9.403], [0.899, 9.18, 8.922], [7.376, 5.182, 8.172], [8.362, 6.029, 9.146], [10.499, 1.758, 12.484], [0.75, 4.014, 10.361], [4.268, 7.081, 22.83], [3.938, 8.831, 24.641], [2.79, 10.581, 24.215], [6.747, 5.331, 24.595], [2.176, 3.51, 16.398], [9.191, 8.834, 24.638], [6.79, 10.584, 22.636], [8.599, 3.665, 19.394], [0.126, 1.831, 23.109], [0.63, 2.91, 18.456], [5.383, 5.33, 23.117], [0.458, 5.399, 21.053], [2.793, 3.581, 24.213], [1.495, 5.336, 24.591], [-0.208, 4.737, 16.374], [6.796, 7.075, 22.634], [0.861, 7.753, 18.584], [6.811, 10.591, 20.49], [4.266, 3.581, 22.822], [4.264, 10.584, 22.831], [9.517, 7.085, 22.825], [1.494, 1.831, 24.581], [9.19, 5.336, 24.642], [1.25, 10.485, 20.552], [2.602, 8.986, 20.635], [8.046, 7.082, 24.218], [5.381, 1.833, 23.12], [9.188, 1.827, 24.637], [8.044, 3.582, 24.223], [4.763, 0.628, 14.772], [1.54, 3.585, 22.629], [1.292, 3.745, 20.233], [4.33, 1.818, 19.218], [6.796, 3.582, 22.637], [3.675, 6.089, 16.999], [9.516, 3.585, 22.833], [0.361, 1.876, 20.842], [9.317, 1.872, 19.042], [9.51, 10.581, 22.82], [6.749, 8.831, 24.587], [1.73, 9.862, 17.556], [1.54, 10.578, 22.628], [1.545, 7.081, 22.629], [3.453, 2.035, 15.676], [6.957, 3.45, 20.469], [3.935, 1.836, 24.641], [4.232, 8.668, 19.539], [2.792, 7.08, 24.216], [5.677, 7.312, 18.757], [9.444, 8.412, 19.044], [1.585, 7.032, 20.434], [2.555, 0.619, 19.148], [3.18, 3.312, 20.021], [0.06, 10.39, 18.837], [0.131, 5.335, 23.114], [5.55, 1.835, 20.997], [1.497, 8.833, 24.585], [8.63, 8.952, 17.296], [0.15, 8.726, 20.932], [8.044, 10.581, 24.217], [6.747, 1.836, 24.596], [6.91, 7.129, 20.416], [5.632, 8.756, 21.059], [3.937, 5.327, 24.636], [0.13, 8.835, 23.11], [5.379, 8.832, 23.117], [3.41, 8.822, 17.699], [8.099, 1.598, 20.691], [5.678, 3.408, 18.969], [3.455, 8.406, 14.996], [3.539, 6.79, 20.222], [8.556, 6.704, 19.458], [5.205, 10.466, 19.267], [4.641, 3.524, 14.893], [0.425, 2.261, 14.835], [7.195, 3.969, 13.756], [6.533, 0.563, 12.693], [6.332, 10.386, 14.445], [6.028, 5.319, 20.849], [2.013, 0.715, 16.232], [4.236, 5.184, 18.927], [0.91, 5.244, 12.034], [0.142, 8.221, 11.796], [9.418, 2.034, 16.966], [5.106, 7.69, 16.419], [1.554, 6.213, 16.962], [1.829, 8.446, 14.38], [1.303, 6.756, 14.17], [1.071, 8.517, 16.092], [4.702, 2.272, 12.037], [4.901, 5.666, 12.906], [6.21, 5.924, 15.528], [1.844, 5.332, 18.98], [0.347, 3.083, 16.532], [7.853, 10.858, 15.446], [5.775, 4.752, 14.272], [8.015, 9.023, 20.322], [4.401, 1.894, 17.275]]}, "notes_on_the_results": {"known_limit": "Where our DFT code holds a lanthanide's 4f shell in the core, it uses pslibrary's PAW files with an added f projector. That projector was set by agreement with VASP, so a repeat in VASP isn't wholly independent. "}, "run_times": ["melt and quench of 2 cells with the learned potential PET-MAD, 64 runs (170 atoms): 2,822 to 5,839 s each on 4 vCPUs (AMD EPYC, Intel Xeon).", "r²SCAN relaxation in our DFT code, 128 runs (170 atoms): 163 to 1,241 s each on 16 vCPUs (AMD EPYC, Intel Xeon).", "HSE06 single point in our DFT code, 3 runs (170 atoms): 606 to 1,069 s each on 16 vCPUs (AMD EPYC, Intel Xeon)."]}